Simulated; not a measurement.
{"formula": "Tl2BaRuF8", "space_group": "P2/m", "property": "electric field gradients and quadrupole couplings", "method": {"name": "r²SCAN", "program": "dft", "known_error": "In our tests on 74 crystals, none a known magnet or with a U, 83 quadrupole couplings lay typically 10% from the measured ones, but small ones can be far off, and in four salts with nearly degenerate d orbitals Fe's Mössbauer splittings were mostly 1.6 to 3 times too large."}, "notes": ["The gradients are for atoms at rest. Vzz is the tensor's principal value of largest size. A coupling is the size of eQVzz/h, for the isotope's tabulated quadrupole moment Q (Stone, IAEA, INDC(NDS)-0833, 2021). A site's number counts its element's sites in the structure's order.", "Spin–orbit coupling is left out, which can move the gradients at and beside Tl. In our tests it moved some heavy elements' by next to nothing, and Bi's in Bi₂Se₃ by over half.", "We haven't compared a gradient at Tl with measurement, so the known error doesn't cover it.", "The gradients are those of the magnetic state, whose order, uneven filling of the orbitals or slight distortion can give a site a gradient or an asymmetry that the structure's symmetry forbids. Where it makes a site's atoms differ, the largest is given. An NQR line leaves out the hyperfine field of that order, which would split it.", "The remaining notes are on the crystal's structure and ground state.", "The magnetic orders were compared without spin–orbit coupling, which is strong on Ru, and can change which is lowest.", "r²SCAN can choose the wrong magnetic order, or give one to a crystal that really has none."], "caution": "Some of these results are doubtful; see the notes after them.", "values": {"sites": {"Tl": {"Vzz_1e21_V_per_m2": 15.1, "asymmetry": 0.02}, "Ba": {"Vzz_1e21_V_per_m2": 10.2, "asymmetry": 0.83, "Vzz_axis": "along c", "isotope": "137Ba", "quadrupole_coupling_size_MHz": 58.2, "highest_NQR_line_MHz": 32.3}, "Ru": {"Vzz_1e21_V_per_m2": 15.4, "asymmetry": 0.25, "isotope": "101Ru", "quadrupole_coupling_size_MHz": 171, "highest_NQR_line_MHz": 50.8}, "F1": {"Vzz_1e21_V_per_m2": 0.48, "asymmetry": 0.77}, "F2": {"Vzz_1e21_V_per_m2": 11.8, "asymmetry": 0.08}, "F3": {"Vzz_1e21_V_per_m2": 13.5, "asymmetry": 0.19}}}, "structure": {"cell": {"a": 4.514, "b": 7.799, "c": 6.36, "beta": 95.07}, "sites": [["Tl", "2i", 0, 0.2608, 0], ["Ba", "1g", 0.5, 0, 0.5], ["Ru", "1h", 0.5, 0.5, 0.5], ["F", "2m", -0.0066, 0, 0.2602], ["F", "2n", 0.1365, 0.5, 0.3339], ["F", "4o", 0.3997, 0.3107, 0.6857]], "relaxed_in": "r²SCAN", "starting_structure": "a calculated one from the Alexandria database"}, "ground_state": {"method": "r²SCAN", "program": "dft", "energy_above_hull_meV_per_atom": 68, "magnetic_order": "antiferromagnetic"}, "notes_on_the_results": {"notes": ["Where the asymmetry is near 1, Vzz's sign and axis say little.", "The remaining notes are on the crystal's structure and ground state.", "Without a U, the gap in r²SCAN of a compound with moments on an open d shell can be several times too narrow."]}, "run_times": {"this_property": ["r²SCAN single point with electric field gradients (24 atoms, 96 k-points, spin-polarised): 43 s on 16 vCPUs (Intel Xeon)."]}}